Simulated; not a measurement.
{"material": "WC on Ge(110)", "family": "metallic compounds on silicon and germanium", "design": {"semiconductor": "Ge", "face": "(110)", "contact": "WC"}, "name": "WC on Ge(110)", "semiconductor": "Ge", "semiconductor_face": "(110)", "contact": "WC", "contact_structure": "WC type", "contact_space_group": "P-6m2", "spin": "none, so any magnetic order is left out", "terminating_element": null, "segregated_element": null, "method": "Periodic cells of alternating semiconductor and contact, each with two interfaces and its own orientation of the contact, which takes the strain. The learned potential PET-MAD chose each cell's endings and arrangement. Our DFT code then relaxed all but the semiconductor's middle in r²SCAN (PAW, 480 eV). A barrier joins r²SCAN's Fermi level to the bulk's HSE06 band edges through the electrostatic potential in that middle, with spin–orbit coupling in the valence edge. It and the interface energy are means of the cell's two interfaces. The interface energy is against the bulk semiconductor and the strained contact, whose strain energy is the learned potential's, at the chemical potentials given, which are in the middle of any range that is left free, and against the pure element for any added atoms. That with no reservoir has each cell at the potentials that favour it least, of those that the two crystals allow. A relaxation has settled once its forces are under 0.12 eV/Å and the next step promises under 0.03 eV, or once they are under 0.35 eV/Å and two steps have gained under 0.03 eV.", "check_against_measurements": {"summary": "This method failed its comparison with measurements on such contacts. Against published barriers of 12 compound contacts on Si and Ge, half of them sputtered nitrides and most with one reading, it was 0.30 eV off (root mean square). The difference between two contacts was 0.36 eV off, which is worse than the 0.26 eV of predicting none, and had the right sign in only 7 of 18 pairs that differ by 0.2 eV or more. Three of the nitrides, including the worst miss, had an amorphous layer at the interface, which the calculation lacks, but it fails without them too. SiGe and interface energies are unchecked. So these values are this method's, and aren't known to be a real contact's.", "properties": {}}, "known_limit": "In the comparison with measurements, six of the seven contacts on Ge whose electron barriers were calculated under 0.35 eV measure 0.49 to 0.60 eV. So a low calculated electron barrier on Ge, or a high one for holes, is probably not a real contact's.", "notes": ["every interface is clean and at 0 K; the search lets the outer 3 to 4 Å of each crystal mix, which for a reactive metal can take up most or all of the contact, as that may be only 11 Å thick", "the search is short and can miss the lowest arrangement, and the barriers have no image lowering or band bending", "the k-mesh is shifted to leave out the zone's centre, so states at a band's very edge aren't sampled; a negative barrier means that the Fermi level lies in the band, and its size is rough", "VASP supplied the band edges' small steps from the k-mesh to the true extrema, and the spin–orbit shift"], "caution": "Some of these results are doubtful; see the notes after them.", "electron_barrier_eV": 0.46, "hole_barrier_eV": 0.2, "hse06_band_gap_eV": 0.65, "interface_energy_J_per_m2": 2.57, "interface_energy_with_no_reservoir_J_per_m2": 2.72, "values_are": "means over the cells", "cells_without_a_result": 0, "barrier_standard_error_eV": 0.13, "barrier_standard_error_is": "from the difference between a cell's two interfaces", "chemical_potentials_against_the_elements_eV": {"Ge": 0.0, "W": -0.23, "C": -0.23}, "cells": [{"contact_face": "(10-10)", "contact_strains_percent": [3.4, 0.1], "area_angstrom2": 68.3, "formula": "C41Ge79W48", "electron_barrier_eV": 0.35, "hole_barrier_eV": 0.31, "interface_energy_J_per_m2": 2.31, "rough_electron_barriers_at_the_semiconductors_upper_and_lower_faces_from_the_field_in_its_middle_eV": [0.17, 0.52], "k_mesh": [6, 2, 1], "largest_force_eV_per_angstrom": 0.143, "relaxation_settled": false, "thickest_mixed_layer_angstrom": 0.0, "contact_atoms": 89, "contact_atoms_over_3.6_angstrom_from_the_semiconductors": 66, "structure_from_the_learned_potential": {"lattice_angstrom": [[0.0, 5.676, 0.0], [-12.04, 0.0, 0.0], [-1.506, -2.695, 40.693]], "species": ["W", "W", "W", "W", "W", "W", "W", "W", "C", "C", "C", "C", "C", "C", "C", "C", "W", "W", "W", "W", "W", "W", "W", "W", "C", "Ge", "Ge", "Ge", "Ge", "Ge", "Ge", "Ge", "Ge", "Ge", "Ge", "Ge", "Ge", "Ge", "Ge", "Ge", "Ge", "Ge", "Ge", "Ge", "Ge", "Ge", "Ge", "Ge", "Ge", "Ge", "Ge", "Ge", "Ge", "Ge", "Ge", "Ge", "Ge", "Ge", "Ge", "Ge", "Ge", "Ge", "Ge", "Ge", "Ge", "Ge", "Ge", "Ge", "Ge", "Ge", "Ge", "Ge", "Ge", "Ge", "Ge", "Ge", "Ge", "Ge", "Ge", "Ge", "Ge", "Ge", "Ge", "Ge", "Ge", "Ge", "Ge", "Ge", "Ge", "Ge", "Ge", "Ge", "Ge", "Ge", "Ge", "Ge", "Ge", "Ge", "Ge", "Ge", "Ge", "Ge", "Ge", "Ge", "W", "W", "W", "W", "W", "W", "W", "W", "C", "C", "C", "C", "C", "C", "C", "C", "W", "W", "W", "W", "W", "W", "W", "W", "C", "C", "C", "C", "C", "C", "C", "C", "W", "W", "W", "W", "W", "W", "W", "W", "C", "C", "C", "C", "C", "C", "C", "C", "W", "W", "W", "W", "W", "W", "W", "W", "C", "C", "C", "C", "C", "C", "C", "C"], "cartesian_positions_angstrom": [[-8.02, 0.567, -16.522], [-8.02, 3.41, -16.524], [-5.008, 0.567, -16.488], [-11.032, 0.568, -16.487], [-5.005, 3.411, -16.48], [-11.035, 3.412, -16.478], [-2.0, 0.568, -16.44], [-2.0, 3.411, -16.437], [-6.504, 1.988, -15.736], [-9.537, 1.989, -15.733], [-6.524, 4.823, -15.678], [-9.516, 4.824, -15.676], [-3.516, 1.989, -15.645], [-0.486, 1.991, -15.645], [-3.513, 4.824, -15.624], [-0.488, 4.825, -15.624], [-9.424, 3.395, -14.058], [-6.605, 3.39, -14.061], [-6.565, 0.572, -14.06], [-9.471, 0.572, -14.057], [-3.629, 0.594, -14.023], [-3.578, 3.381, -13.994], [-0.369, 0.596, -14.024], [-0.42, 3.382, -13.994], [-8.016, 1.942, -13.71], [-1.994, 1.971, -12.399], [-10.811, 2.054, -12.31], [-5.219, 2.049, -12.302], [-8.018, 4.772, -12.269], [-1.999, 4.859, -12.604], [-11.028, 4.804, -12.267], [-5.018, 4.802, -12.268], [-8.026, 0.192, -10.073], [-2.002, 1.181, -10.077], [-11.915, 5.538, -9.981], [-4.131, 5.542, -9.982], [-10.121, 1.514, -9.973], [-5.929, 1.512, -9.97], [-2.004, 2.732, -8.102], [-8.024, 4.36, -8.088], [-10.006, 2.906, -7.989], [-6.042, 2.906, -7.988], [-3.989, 4.179, -7.984], [-0.019, 4.178, -7.982], [-2.007, 1.419, -6.02], [-10.033, 1.419, -6.02], [-6.02, 1.419, -6.02], [0.0, 0.0, -6.02], [-8.027, 0.0, -6.02], [-4.013, 0.0, -6.02], [0.0, 4.257, -4.013], [-8.027, 4.257, -4.013], [-4.013, 4.257, -4.013], [-10.033, 2.838, -4.013], [-6.02, 2.838, -4.013], [-2.007, 2.838, -4.013], [-10.033, 1.419, -2.007], [-6.02, 1.419, -2.007], [-2.007, 1.419, -2.007], [-8.027, 0.0, -2.007], [-4.013, 0.0, -2.007], [0.0, 0.0, -2.007], [-8.027, 4.257, 0.0], [-4.013, 4.257, 0.0], [0.0, 4.257, 0.0], [-6.02, 2.838, 0.0], [-2.007, 2.838, 0.0], [-10.033, 2.838, 0.0], [-6.02, 1.419, 2.007], [-2.007, 1.419, 2.007], [-10.033, 1.419, 2.007], [-4.013, 0.0, 2.007], [0.0, 0.0, 2.007], [-8.027, 0.0, 2.007], [-4.013, 4.257, 4.013], [0.0, 4.257, 4.013], [-8.027, 4.257, 4.013], [-2.007, 2.838, 4.013], [-10.033, 2.838, 4.013], [-6.02, 2.838, 4.013], [-2.007, 1.419, 6.02], [-10.033, 1.419, 6.02], [-6.02, 1.419, 6.02], [0.0, 0.0, 6.02], [-8.027, 0.0, 6.02], [-4.013, 0.0, 6.02], [-0.025, 4.192, 7.991], [-3.993, 4.192, 7.992], [-6.046, 2.903, 7.988], [-10.011, 2.904, 7.988], [-8.028, 4.357, 8.092], [-2.009, 2.739, 8.091], [-10.109, 1.505, 9.972], [-11.968, 5.587, 9.977], [-4.09, 5.59, 9.978], [-5.948, 1.509, 9.974], [-8.027, 0.144, 10.122], [-2.007, 1.271, 10.119], [-5.324, 2.155, 12.321], [-10.734, 2.153, 12.321], [-11.343, 4.944, 12.323], [-4.712, 4.943, 12.325], [-2.008, 2.147, 12.444], [-8.027, 4.96, 12.449], [-9.541, 3.585, 14.176], [-3.521, 3.525, 14.179], [-6.51, 3.585, 14.178], [-0.493, 3.527, 14.179], [-0.486, 0.738, 14.184], [-6.504, 0.698, 14.186], [-3.525, 0.738, 14.186], [-9.545, 0.697, 14.185], [-8.024, 2.139, 14.943], [-2.005, 4.972, 14.944], [-5.042, 4.971, 15.041], [-11.064, 2.138, 15.039], [-11.007, 4.971, 15.04], [-4.986, 2.138, 15.042], [-2.006, 2.132, 15.053], [-8.024, 4.977, 15.052], [-2.004, 3.563, 16.665], [-8.022, 3.549, 16.663], [-2.004, 0.708, 16.668], [-8.022, 0.728, 16.665], [-5.012, 0.718, 16.677], [-11.034, 0.718, 16.675], [-11.034, 3.556, 16.675], [-5.012, 3.555, 16.678], [-6.521, 4.972, 17.512], [-3.506, 4.971, 17.508], [-0.501, 4.971, 17.504], [-9.523, 4.972, 17.509], [-6.518, 2.136, 17.504], [-3.503, 2.134, 17.516], [-0.504, 2.134, 17.512], [-9.526, 2.136, 17.5], [-9.526, 3.555, 19.184], [-6.514, 3.554, 19.189], [-3.506, 3.554, 19.195], [-0.501, 3.554, 19.189], [-9.526, 0.717, 19.183], [-6.514, 0.717, 19.188], [-3.506, 0.716, 19.194], [-0.501, 0.716, 19.189], [-8.019, 4.972, 20.014], [-5.008, 4.971, 20.027], [-2.005, 4.971, 20.027], [-11.035, 4.971, 20.013], [-8.019, 2.134, 20.013], [-5.008, 2.133, 20.028], [-2.005, 2.133, 20.029], [-11.035, 2.134, 20.014], [-11.037, 3.554, 21.685], [-8.015, 3.553, 21.685], [-5.006, 3.553, 21.708], [-2.005, 3.553, 21.709], [-11.036, 0.716, 21.684], [-8.015, 0.716, 21.684], [-5.006, 0.716, 21.707], [-2.006, 0.716, 21.708], [-9.527, 4.97, 22.5], [-6.507, 4.972, 22.519], [-3.506, 4.97, 22.553], [-0.506, 4.972, 22.52], [-9.526, 2.134, 22.509], [-6.511, 2.13, 22.522], [-3.506, 2.133, 22.554], [-0.501, 2.131, 22.523]]}, "structure_relaxed_in_r2scan": {"lattice_angstrom": [[0.0, 5.676, 0.0], [-12.04, 0.0, 0.0], [-1.503, -2.702, 40.7]], "species": ["W", "W", "W", "W", "W", "W", "W", "W", "C", "C", "C", "C", "C", "C", "C", "C", "W", "W", "W", "W", "W", "W", "W", "W", "C", "Ge", "Ge", "Ge", "Ge", "Ge", "Ge", "Ge", "Ge", "Ge", "Ge", "Ge", "Ge", "Ge", "Ge", "Ge", "Ge", "Ge", "Ge", "Ge", "Ge", "Ge", "Ge", "Ge", "Ge", "Ge", "Ge", "Ge", "Ge", "Ge", "Ge", "Ge", "Ge", "Ge", "Ge", "Ge", "Ge", "Ge", "Ge", "Ge", "Ge", "Ge", "Ge", "Ge", "Ge", "Ge", "Ge", "Ge", "Ge", "Ge", "Ge", "Ge", "Ge", "Ge", "Ge", "Ge", "Ge", "Ge", "Ge", "Ge", "Ge", "Ge", "Ge", "Ge", "Ge", "Ge", "Ge", "Ge", "Ge", "Ge", "Ge", "Ge", "Ge", "Ge", "Ge", "Ge", "Ge", "Ge", "Ge", "Ge", "W", "W", "W", "W", "W", "W", "W", "W", "C", "C", "C", "C", "C", "C", "C", "C", "W", "W", "W", "W", "W", "W", "W", "W", "C", "C", "C", "C", "C", "C", "C", "C", "W", "W", "W", "W", "W", "W", "W", "W", "C", "C", "C", "C", "C", "C", "C", "C", "W", "W", "W", "W", "W", "W", "W", "W", "C", "C", "C", "C", "C", "C", "C", "C"], "cartesian_positions_angstrom": [[-8.024, 0.572, -16.521], [-8.025, 3.427, -16.526], [-5.013, 0.569, -16.5], [-11.036, 0.569, -16.501], [-5.016, 3.418, -16.502], [-11.033, 3.417, -16.502], [-2.005, 0.558, -16.506], [-2.005, 3.41, -16.506], [-6.525, 2.004, -15.707], [-9.524, 2.003, -15.708], [-6.512, 4.839, -15.65], [-9.537, 4.839, -15.651], [-3.516, 1.976, -15.66], [-0.493, 1.975, -15.66], [-3.496, 4.824, -15.657], [-0.513, 4.823, -15.658], [-9.455, 3.399, -14.036], [-6.596, 3.399, -14.035], [-6.545, 0.635, -14.035], [-9.507, 0.636, -14.035], [-3.484, 0.579, -14.031], [-3.517, 3.372, -14.051], [-0.523, 0.576, -14.032], [-0.489, 3.37, -14.051], [-8.026, 1.967, -13.581], [-2.004, 2.029, -12.288], [-10.908, 2.055, -12.318], [-5.141, 2.055, -12.32], [-8.026, 4.851, -12.351], [-2.005, 4.689, -12.166], [-11.115, 4.799, -12.286], [-4.934, 4.801, -12.288], [-8.025, 0.177, -10.108], [-2.006, 1.2, -9.98], [-11.96, 5.502, -9.963], [-4.092, 5.502, -9.964], [-10.161, 1.469, -9.983], [-5.89, 1.47, -9.984], [-2.006, 2.766, -8.055], [-8.026, 4.351, -8.094], [-10.004, 2.88, -8.006], [-6.049, 2.88, -8.006], [-4.002, 4.171, -7.956], [-0.01, 4.17, -7.956], [-2.007, 1.419, -6.02], [-10.033, 1.419, -6.02], [-6.02, 1.419, -6.02], [0.0, 0.0, -6.02], [-8.027, 0.0, -6.02], [-4.013, 0.0, -6.02], [0.0, 4.257, -4.013], [-8.027, 4.257, -4.013], [-4.013, 4.257, -4.013], [-10.033, 2.838, -4.013], [-6.02, 2.838, -4.013], [-2.007, 2.838, -4.013], [-10.033, 1.419, -2.007], [-6.02, 1.419, -2.007], [-2.007, 1.419, -2.007], [-8.027, 0.0, -2.007], [-4.013, 0.0, -2.007], [0.0, 0.0, -2.007], [-8.027, 4.257, 0.0], [-4.013, 4.257, 0.0], [0.0, 4.257, 0.0], [-6.02, 2.838, 0.0], [-2.007, 2.838, 0.0], [-10.033, 2.838, 0.0], [-6.02, 1.419, 2.007], [-2.007, 1.419, 2.007], [-10.033, 1.419, 2.007], [-4.013, 0.0, 2.007], [0.0, 0.0, 2.007], [-8.027, 0.0, 2.007], [-4.013, 4.257, 4.013], [0.0, 4.257, 4.013], [-8.027, 4.257, 4.013], [-2.007, 2.838, 4.013], [-10.033, 2.838, 4.013], [-6.02, 2.838, 4.013], [-2.007, 1.419, 6.02], [-10.033, 1.419, 6.02], [-6.02, 1.419, 6.02], [0.0, 0.0, 6.02], [-8.027, 0.0, 6.02], [-4.013, 0.0, 6.02], [-0.018, 4.212, 7.998], [-3.995, 4.213, 7.999], [-6.038, 2.882, 7.998], [-10.015, 2.881, 7.999], [-8.027, 4.316, 8.061], [-2.006, 2.778, 8.061], [-10.061, 1.441, 9.959], [-12.011, 5.652, 9.957], [-4.041, 5.653, 9.958], [-5.993, 1.44, 9.956], [-8.027, 0.038, 10.112], [-2.006, 1.379, 10.112], [-5.63, 2.286, 12.235], [-10.437, 2.28, 12.241], [-11.638, 4.809, 12.237], [-4.405, 4.812, 12.239], [-2.007, 2.108, 12.469], [-8.022, 4.986, 12.469], [-9.528, 3.6, 14.231], [-3.506, 3.493, 14.231], [-6.519, 3.601, 14.231], [-0.499, 3.494, 14.232], [-0.489, 0.7, 14.21], [-6.509, 0.718, 14.21], [-3.516, 0.699, 14.211], [-9.536, 0.719, 14.211], [-8.023, 2.151, 14.974], [-2.003, 4.943, 14.974], [-5.038, 4.976, 15.028], [-11.058, 2.118, 15.029], [-11.007, 4.976, 15.029], [-4.987, 2.118, 15.028], [-2.002, 2.093, 15.03], [-8.023, 5.001, 15.029], [-2.003, 3.535, 16.687], [-8.022, 3.558, 16.686], [-2.003, 0.693, 16.69], [-8.022, 0.725, 16.69], [-5.012, 0.709, 16.702], [-11.033, 0.709, 16.702], [-11.033, 3.547, 16.704], [-5.012, 3.547, 16.705], [-6.524, 4.973, 17.525], [-3.508, 4.963, 17.523], [-0.498, 4.964, 17.522], [-9.521, 4.973, 17.525], [-6.517, 2.13, 17.521], [-3.501, 2.12, 17.526], [-0.505, 2.121, 17.526], [-9.528, 2.13, 17.522], [-9.526, 3.55, 19.2], [-6.518, 3.55, 19.2], [-3.506, 3.543, 19.202], [-0.5, 3.544, 19.201], [-9.526, 0.712, 19.2], [-6.518, 0.711, 19.201], [-3.506, 0.706, 19.203], [-0.5, 0.706, 19.201], [-8.021, 4.968, 20.024], [-5.014, 4.965, 20.028], [-2.003, 4.962, 20.029], [-11.033, 4.966, 20.024], [-8.021, 2.131, 20.026], [-5.012, 2.127, 20.029], [-2.003, 2.125, 20.029], [-11.034, 2.129, 20.026], [-11.034, 3.549, 21.701], [-8.021, 3.55, 21.702], [-5.013, 3.546, 21.706], [-2.002, 3.545, 21.706], [-11.034, 0.71, 21.701], [-8.021, 0.712, 21.701], [-5.014, 0.707, 21.707], [-2.002, 0.706, 21.707], [-9.527, 4.968, 22.518], [-6.519, 4.966, 22.53], [-3.508, 4.961, 22.533], [-0.497, 4.965, 22.529], [-9.528, 2.134, 22.517], [-6.517, 2.129, 22.531], [-3.508, 2.122, 22.53], [-0.499, 2.128, 22.531]]}}, {"contact_face": "(10-12)", "contact_strains_percent": [3.4, -1.9], "area_angstrom2": 68.3, "formula": "C36Ge73W40", "electron_barrier_eV": 0.56, "hole_barrier_eV": 0.09, "interface_energy_J_per_m2": 2.83, "rough_electron_barriers_at_the_semiconductors_upper_and_lower_faces_from_the_field_in_its_middle_eV": [0.75, 0.38], "k_mesh": [6, 2, 1], "largest_force_eV_per_angstrom": 0.067, "relaxation_settled": true, "thickest_mixed_layer_angstrom": 0.0, "contact_atoms": 76, "contact_atoms_over_3.6_angstrom_from_the_semiconductors": 45, "structure_from_the_learned_potential": {"lattice_angstrom": [[0.0, 5.676, 0.0], [-12.04, 0.0, 0.0], [1.412, -2.835, 35.934]], "species": ["W", "W", "W", "W", "C", "C", "C", "C", "W", "W", "W", "W", "C", "C", "C", "C", "W", "W", "W", "W", "Ge", "Ge", "Ge", "Ge", "Ge", "Ge", "Ge", "Ge", "Ge", "Ge", "Ge", "Ge", "Ge", "Ge", "Ge", "Ge", "Ge", "Ge", "Ge", "Ge", "Ge", "Ge", "Ge", "Ge", "Ge", "Ge", "Ge", "Ge", "Ge", "Ge", "Ge", "Ge", "Ge", "Ge", "Ge", "Ge", "Ge", "Ge", "Ge", "Ge", "Ge", "Ge", "Ge", "Ge", "Ge", "Ge", "Ge", "Ge", "Ge", "Ge", "Ge", "Ge", "Ge", "Ge", "Ge", "Ge", "Ge", "Ge", "Ge", "Ge", "Ge", "Ge", "Ge", "Ge", "Ge", "Ge", "Ge", "Ge", "Ge", "Ge", "Ge", "Ge", "Ge", "W", "W", "W", "W", "C", "C", "C", "C", "W", "W", "W", "W", "C", "C", "C", "C", "W", "W", "W", "W", "C", "C", "C", "C", "W", "W", "W", "W", "C", "C", "C", "C", "W", "W", "W", "W", "C", "C", "C", "C", "W", "W", "W", "W", "C", "C", "C", "C", "W", "W", "W", "W", "C", "C", "C", "C"], "cartesian_positions_angstrom": [[-10.522, 5.666, -14.968], [-1.507, 5.667, -14.966], [-7.517, 5.691, -14.922], [-4.514, 5.691, -14.921], [-1.509, 2.131, -14.544], [-10.522, 2.13, -14.545], [-7.52, 2.143, -14.477], [-4.512, 2.144, -14.475], [-12.035, 3.504, -13.723], [-9.035, 3.545, -13.693], [-2.997, 3.546, -13.69], [-6.017, 3.563, -13.648], [-12.035, 5.617, -13.414], [-2.986, 5.677, -13.342], [-9.044, 5.675, -13.345], [-6.016, 5.7, -13.303], [-1.389, 1.315, -12.541], [-10.637, 1.312, -12.54], [-7.576, 1.297, -12.43], [-4.45, 1.299, -12.43], [-7.557, 3.689, -11.522], [-4.481, 3.692, -11.522], [-1.544, 3.764, -11.5], [-10.48, 3.767, -11.499], [0.0, 5.632, -10.375], [-6.012, 1.459, -10.19], [-2.25, 1.419, -10.141], [-9.775, 1.429, -10.142], [-7.875, 5.511, -9.956], [-4.154, 5.51, -9.951], [0.006, 4.331, -8.137], [-1.995, 2.826, -8.084], [-10.033, 2.827, -8.082], [-6.015, 2.776, -8.06], [-7.996, 4.197, -7.936], [-4.032, 4.193, -7.934], [-2.007, 1.419, -6.02], [-10.033, 1.419, -6.02], [-6.02, 1.419, -6.02], [0.0, 0.0, -6.02], [-8.027, 0.0, -6.02], [-4.013, 0.0, -6.02], [0.0, 4.257, -4.013], [-8.027, 4.257, -4.013], [-4.013, 4.257, -4.013], [-10.033, 2.838, -4.013], [-6.02, 2.838, -4.013], [-2.007, 2.838, -4.013], [-10.033, 1.419, -2.007], [-6.02, 1.419, -2.007], [-2.007, 1.419, -2.007], [-8.027, 0.0, -2.007], [-4.013, 0.0, -2.007], [0.0, 0.0, -2.007], [-8.027, 4.257, 0.0], [-4.013, 4.257, 0.0], [0.0, 4.257, 0.0], [-6.02, 2.838, 0.0], [-2.007, 2.838, 0.0], [-10.033, 2.838, 0.0], [-6.02, 1.419, 2.007], [-2.007, 1.419, 2.007], [-10.033, 1.419, 2.007], [-4.013, 0.0, 2.007], [0.0, 0.0, 2.007], [-8.027, 0.0, 2.007], [-4.013, 4.257, 4.013], [0.0, 4.257, 4.013], [-8.027, 4.257, 4.013], [-2.007, 2.838, 4.013], [-10.033, 2.838, 4.013], [-6.02, 2.838, 4.013], [-2.007, 1.419, 6.02], [-10.033, 1.419, 6.02], [-6.02, 1.419, 6.02], [0.0, 0.0, 6.02], [-8.027, 0.0, 6.02], [-4.013, 0.0, 6.02], [-4.061, 4.312, 7.998], [-6.013, 2.745, 8.09], [-2.033, 2.867, 8.046], [-9.936, 2.788, 8.07], [-11.999, 4.255, 8.128], [-8.042, 4.377, 8.196], [-4.728, 0.717, 9.358], [-2.775, 2.159, 10.385], [-9.274, 2.147, 10.433], [-0.082, 5.176, 10.535], [-6.394, 5.152, 10.699], [-9.206, 4.752, 10.847], [-2.974, 4.7, 10.986], [-6.141, 2.795, 11.327], [-0.037, 2.823, 11.353], [-4.562, 0.903, 12.242], [-7.713, 0.944, 12.296], [-10.63, 0.88, 12.301], [-1.57, 0.893, 12.293], [-4.609, 2.989, 12.831], [-7.612, 3.006, 12.863], [-1.573, 2.988, 12.872], [-10.63, 2.988, 12.878], [-6.107, 4.406, 13.52], [-9.122, 4.365, 13.538], [-3.099, 4.359, 13.545], [-0.086, 4.391, 13.558], [-3.099, 0.836, 13.902], [-6.105, 0.852, 13.921], [-9.133, 0.836, 13.938], [-0.088, 0.848, 13.966], [-4.612, 2.231, 14.79], [-7.606, 2.233, 14.807], [-1.594, 2.226, 14.812], [-10.631, 2.226, 14.817], [-4.617, 4.367, 15.212], [-7.6, 4.369, 15.213], [-10.629, 4.363, 15.224], [-1.592, 4.365, 15.225], [-9.117, 0.081, 16.027], [-0.093, 0.084, 16.04], [-3.105, 0.085, 16.026], [-6.106, 0.09, 16.029], [-6.104, 2.216, 16.45], [-9.113, 2.212, 16.45], [-0.094, 2.214, 16.455], [-3.106, 2.213, 16.452], [-10.623, 3.609, 17.275], [-1.602, 3.612, 17.281], [-4.605, 3.616, 17.282], [-7.608, 3.614, 17.276], [-7.607, 0.064, 17.681], [-10.621, 0.06, 17.677], [-1.603, 0.063, 17.685], [-4.603, 0.066, 17.69], [-0.094, 1.458, 18.507], [-3.106, 1.464, 18.521], [-6.104, 1.465, 18.52], [-9.114, 1.458, 18.504], [-9.112, 3.593, 18.914], [-0.094, 3.593, 18.917], [-3.105, 3.6, 18.941], [-6.102, 3.601, 18.939], [-1.601, 4.992, 19.759], [-4.604, 4.998, 19.78], [-7.608, 4.992, 19.756], [-10.624, 4.985, 19.736], [-10.622, 1.425, 20.132], [-1.603, 1.438, 20.157], [-4.603, 1.443, 20.179], [-7.603, 1.438, 20.154]]}, "structure_relaxed_in_r2scan": {"lattice_angstrom": [[0.0, 5.676, 0.0], [-12.04, 0.0, 0.0], [1.443, -2.954, 35.948]], "species": ["W", "W", "W", "W", "C", "C", "C", "C", "W", "W", "W", "W", "C", "C", "C", "C", "W", "W", "W", "W", "Ge", "Ge", "Ge", "Ge", "Ge", "Ge", "Ge", "Ge", "Ge", "Ge", "Ge", "Ge", "Ge", "Ge", "Ge", "Ge", "Ge", "Ge", "Ge", "Ge", "Ge", "Ge", "Ge", "Ge", "Ge", "Ge", "Ge", "Ge", "Ge", "Ge", "Ge", "Ge", "Ge", "Ge", "Ge", "Ge", "Ge", "Ge", "Ge", "Ge", "Ge", "Ge", "Ge", "Ge", "Ge", "Ge", "Ge", "Ge", "Ge", "Ge", "Ge", "Ge", "Ge", "Ge", "Ge", "Ge", "Ge", "Ge", "Ge", "Ge", "Ge", "Ge", "Ge", "Ge", "Ge", "Ge", "Ge", "Ge", "Ge", "Ge", "Ge", "Ge", "Ge", "W", "W", "W", "W", "C", "C", "C", "C", "W", "W", "W", "W", "C", "C", "C", "C", "W", "W", "W", "W", "C", "C", "C", "C", "W", "W", "W", "W", "C", "C", "C", "C", "W", "W", "W", "W", "C", "C", "C", "C", "W", "W", "W", "W", "C", "C", "C", "C", "W", "W", "W", "W", "C", "C", "C", "C"], "cartesian_positions_angstrom": [[-10.529, 5.773, -15.024], [-1.502, 5.774, -15.021], [-7.516, 5.791, -14.983], [-4.517, 5.791, -14.98], [-1.507, 2.243, -14.56], [-10.523, 2.241, -14.563], [-7.518, 2.258, -14.508], [-4.515, 2.258, -14.504], [-12.034, 3.618, -13.789], [-9.023, 3.655, -13.753], [-3.009, 3.656, -13.749], [-6.019, 3.667, -13.725], [-12.034, 5.731, -13.491], [-2.997, 5.807, -13.403], [-9.033, 5.805, -13.406], [-6.018, 5.831, -13.4], [-1.409, 1.38, -12.616], [-10.618, 1.381, -12.62], [-7.56, 1.397, -12.535], [-4.467, 1.4, -12.532], [-7.528, 3.8, -11.517], [-4.51, 3.801, -11.518], [-1.654, 3.721, -11.439], [-10.377, 3.724, -11.436], [-0.003, 5.52, -10.43], [-6.017, 1.56, -10.25], [-2.219, 1.4, -10.145], [-9.822, 1.396, -10.143], [-7.845, 5.57, -9.9], [-4.191, 5.57, -9.899], [0.001, 4.334, -8.137], [-1.999, 2.815, -8.081], [-10.039, 2.815, -8.082], [-6.018, 2.769, -8.057], [-7.998, 4.186, -7.921], [-4.039, 4.186, -7.921], [-2.007, 1.419, -6.02], [-10.033, 1.419, -6.02], [-6.02, 1.419, -6.02], [0.0, 0.0, -6.02], [-8.027, 0.0, -6.02], [-4.013, 0.0, -6.02], [0.0, 4.257, -4.013], [-8.027, 4.257, -4.013], [-4.013, 4.257, -4.013], [-10.033, 2.838, -4.013], [-6.02, 2.838, -4.013], [-2.007, 2.838, -4.013], [-10.033, 1.419, -2.007], [-6.02, 1.419, -2.007], [-2.007, 1.419, -2.007], [-8.027, 0.0, -2.007], [-4.013, 0.0, -2.007], [0.0, 0.0, -2.007], [-8.027, 4.257, 0.0], [-4.013, 4.257, 0.0], [0.0, 4.257, 0.0], [-6.02, 2.838, 0.0], [-2.007, 2.838, 0.0], [-10.033, 2.838, 0.0], [-6.02, 1.419, 2.007], [-2.007, 1.419, 2.007], [-10.033, 1.419, 2.007], [-4.013, 0.0, 2.007], [0.0, 0.0, 2.007], [-8.027, 0.0, 2.007], [-4.013, 4.257, 4.013], [0.0, 4.257, 4.013], [-8.027, 4.257, 4.013], [-2.007, 2.838, 4.013], [-10.033, 2.838, 4.013], [-6.02, 2.838, 4.013], [-2.007, 1.419, 6.02], [-10.033, 1.419, 6.02], [-6.02, 1.419, 6.02], [0.0, 0.0, 6.02], [-8.027, 0.0, 6.02], [-4.013, 0.0, 6.02], [-4.134, 4.254, 7.947], [-6.049, 2.676, 8.186], [-2.1, 2.858, 8.043], [-9.993, 2.74, 8.078], [-12.042, 4.222, 8.096], [-8.117, 4.309, 8.111], [-4.692, 0.572, 9.428], [-2.733, 2.16, 10.405], [-9.267, 2.17, 10.448], [-0.136, 5.123, 10.484], [-6.404, 5.141, 10.742], [-9.091, 4.843, 10.604], [-2.929, 4.701, 10.957], [-6.1, 2.82, 11.36], [0.003, 2.819, 11.38], [-4.502, 0.916, 12.248], [-7.687, 0.979, 12.316], [-10.583, 0.892, 12.307], [-1.541, 0.918, 12.332], [-4.562, 3.005, 12.832], [-7.556, 3.027, 12.863], [-1.531, 2.993, 12.888], [-10.604, 2.993, 12.889], [-6.061, 4.403, 13.557], [-9.082, 4.35, 13.52], [-3.054, 4.341, 13.56], [-0.057, 4.379, 13.595], [-3.06, 0.816, 13.892], [-6.062, 0.848, 13.912], [-9.102, 0.818, 13.919], [-0.054, 0.843, 13.962], [-4.581, 2.215, 14.784], [-7.564, 2.222, 14.799], [-1.552, 2.212, 14.817], [-10.601, 2.212, 14.804], [-4.583, 4.364, 15.193], [-7.573, 4.366, 15.199], [-10.595, 4.353, 15.212], [-1.552, 4.36, 15.222], [-9.082, 0.069, 16.015], [-0.055, 0.074, 16.037], [-3.068, 0.074, 16.021], [-6.077, 0.082, 16.021], [-6.07, 2.219, 16.432], [-9.078, 2.209, 16.434], [-0.059, 2.215, 16.444], [-3.075, 2.213, 16.441], [-10.589, 3.6, 17.255], [-1.569, 3.603, 17.264], [-4.572, 3.608, 17.257], [-7.576, 3.604, 17.254], [-7.578, 0.061, 17.666], [-10.586, 0.056, 17.664], [-1.57, 0.061, 17.674], [-4.573, 0.065, 17.676], [-0.063, 1.446, 18.484], [-3.074, 1.454, 18.493], [-6.071, 1.454, 18.491], [-9.08, 1.445, 18.477], [-9.082, 3.591, 18.895], [-0.061, 3.591, 18.897], [-3.076, 3.596, 18.92], [-6.072, 3.596, 18.912], [-1.574, 4.987, 19.734], [-4.575, 4.992, 19.746], [-7.572, 4.987, 19.729], [-10.592, 4.976, 19.718], [-10.591, 1.413, 20.104], [-1.573, 1.423, 20.13], [-4.574, 1.432, 20.145], [-7.573, 1.421, 20.125]]}}], "notes_on_the_results": {"notes": ["the relaxation of cell 1 stopped before it had settled, so those values aren't a fully relaxed interface's", "at electron barriers under 0.28 eV the Fermi level is inside r²SCAN's own conduction band, whose electrons may hold the barrier up", "at hole barriers under 0.02 eV the Fermi level is inside r²SCAN's own valence band, whose holes may hold the barrier up", "the search could add or remove atoms at the chemical potentials given, as if from a reservoir, and the interface energy includes what that gained; had the two crystals been their only source, with pure elements left over, the same cells would give 2.72 J/m², or less if those elements reacted in turn"]}, "run_times": ["structure search with the learned potential PET-MAD, 9 runs (108 to 217 atoms): 380 to 1,311 s each on 16 vCPUs (AMD EPYC, Intel Xeon).", "r²SCAN relaxation in our DFT code, 2 runs (149 to 168 atoms): 172 to 1,183 s each on 16 vCPUs (AMD EPYC, Intel Xeon).", "r²SCAN single point in our DFT code (168 atoms): 1,526 s on 16 vCPUs (AMD EPYC).", "r²SCAN single point in our DFT code (149 atoms): 180 s on 16 vCPUs (Intel Xeon)."]}